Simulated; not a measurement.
{"formula": "Rb2EuP4O12", "space_group": "I-4", "property": "band gap", "method": {"name": "HSE06, without phonons or spin–orbit coupling", "program": "our DFT code", "known_error": "In our tests on three rock-salt chalcogenides of divalent europium, HSE06's gap was 1 to 1.5 eV narrower than the measured one, and we have no test on its other compounds."}, "notes": ["With divalent europium this gap depends on the code: VASP's is usually about 0.3 eV narrower than our DFT code's.", "HSE06 with spin–orbit coupling isn't set up here for magnets.", "The remaining notes are on the crystal's structure and ground state.", "r²SCAN can make the volume of a compound of divalent Eu 5% too small.", "r²SCAN puts europium's filled 4f states too high, so the real gap may be much wider than r²SCAN's.", "r²SCAN can choose the wrong magnetic order, or give one to a crystal that really has none."], "caution": "The crystal's structure or ground state is in some doubt; see the notes after the results.", "structure": {"cell": {"a": 7.593, "c": 10.288}, "sites": [["Rb", "4e", 0, 0, 0.1729], ["Eu", "2c", 0, 0.5, 0.25], ["P", "8g", 0.158, 0.2135, 0.5306], ["O", "8g", 0.0488, 0.8096, 0.5662], ["O", "8g", 0.1237, 0.6861, 0.0462], ["O", "8g", 0.1853, 0.7474, 0.3442]], "relaxed_in": "r²SCAN", "starting_structure": "a guess, made by putting other elements into another crystal's structure, and relaxing or resizing it with learned potentials"}, "values": {"band_gap_eV": 2.89, "gap_type": "direct", "valence_top_at": "Γ", "conduction_bottom_at": "Γ", "least_direct_gap_eV": 2.89, "band_gap_with_spin_orbit_eV": null}, "ground_state": {"method": "r²SCAN", "program": "our DFT code", "energy_above_hull_meV_per_atom": 5, "band_gap_eV": 0.75, "magnetic_order": "ferromagnetic", "kind_of_order_is_decided_in_this_method": false}, "notes_on_the_results": {"notes": ["Both edges belong to the majority spin.", "The remaining notes are on the crystal's structure and ground state.", "The magnetic order is undecided, since the lowest states are too close to rank with confidence. The spins lie 7.4 Å or more apart and hardly couple, so they would be paramagnetic at all but the lowest temperatures."]}, "run_times": {"this_property": ["Our DFT code, HSE06 single point with band energies (19 atoms, 3×3×3 k-mesh, bands at 4 k-points, spin-polarised): 77 s on 16 vCPUs (Intel Xeon)."]}}